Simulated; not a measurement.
{"formula": "BaAl2S4", "space_group": "I422", "property": "band gap", "method": {"name": "HSE06, without phonons or spin–orbit coupling, but for the values that name the coupling", "program": "dft", "known_error": "In our tests on crystals other than halides to which it gave 4 to 6 eV, HSE06 missed 14 measured band gaps by 0.4 eV on average, nearly always too narrow, and 28 edges of absorption by as much, either way."}, "notes": ["Coordinates of k are in the reciprocal axes of the conventional cell."], "caution": "The crystal's structure or ground state is in some doubt; see the notes after the results.", "values": {"band_gap_eV": 4.93, "gap_type": "indirect, but nearly direct", "valence_top_at": "zone-boundary point k = (1, 0, 0)", "conduction_bottom_at": "Γ", "least_direct_gap_eV": 4.94, "least_direct_gap_at": "Γ", "band_gap_with_spin_orbit_eV": 4.93}, "measured": ["Measured on BaAl2S4 (cubic, Pa-3): band gap 4.1 eV."], "structure": {"cell": {"a": 7.747, "c": 5.883}, "sites": [["Ba", "2a", 0, 0, 0], ["Al", "4c", 0, 0.5, 0], ["S", "8j", 0.1565, 0.6565, 0.25]], "relaxed_in": "r²SCAN+rVV10", "starting_structure": "a calculated one from the Open Quantum Materials Database"}, "ground_state": {"method": "r²SCAN+rVV10", "program": "dft", "energy_above_hull_meV_per_atom": 13, "band_gap_eV": 4.09, "magnetic_order": "none"}, "notes_on_the_results": {"notes": ["Spin–orbit coupling doesn't change the gap in r²SCAN on this structure, and so is taken not to change HSE06's.", "The remaining notes are on the crystal's structure and ground state.", "The crystal lies 13 meV per atom above another structure of this formula, one from OQMD in space group Fddd."]}, "run_times": {"this_property": ["HSE06 single point with band energies (7 atoms, 45 k-points, bands at 7 k-points): 9 s on 16 vCPUs (AMD EPYC).", "r²SCAN single point, 2 runs (7 atoms): 4 s (45 k-points) and 9 s (256 k-points) on 4 vCPUs (AMD EPYC).", "r²SCAN single point with band energies, 2 runs (7 atoms, 45 k-points): 8 s (bands at 23 k-points) and 12 s (bands at 60 k-points) on 4 vCPUs (AMD EPYC).", "r²SCAN+SOC single point with band energies (7 atoms, 45 k-points, with a search for the band edges over many further k-points): 10 s on 16 vCPUs (AMD EPYC).", "Together these used 7.3 vCPU-minutes.", "Of these, the runs added for a study of the band edges with spin–orbit coupling (methods run: r²SCAN, r²SCAN+SOC) used 4.9 vCPU-minutes.", "A calculation may also rest on runs that weren't added for it."]}}